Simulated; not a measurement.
{"formula": "La2NiAuC", "space_group": "P4/mmm", "property": "Bader charges", "method": {"name": "r²SCAN, with Bader's analysis of the density", "program": "our DFT code", "known_error": "In our tests on over 100 crystals, our DFT code's and VASP's mean charges of an element differed by 0.01 e in the median, and by about 0.3 e at most, in perchlorates, where our DFT code's match a calculation with all the electrons."}, "notes": ["A Bader charge is not an oxidation state: in a salt it's usually smaller, and in an alloy it also counts how the atoms share the space.", "Our own script averages the atoms' charges, and gives any maximum of the density on a bond between two like atoms of a non-metal or metalloid to those atoms.", "Electrons between the atoms, as in an electride, count as an atom's unless the density has a maximum there.", "The values leave out spin–orbit coupling."], "structure": {"cell": {"a": 5.382, "c": 3.652}, "sites": [["La", "2e", 0, 0.5, 0.5], ["Ni", "1a", 0, 0, 0], ["Au", "1c", 0.5, 0.5, 0], ["C", "1b", 0, 0, 0.5]], "relaxed_in": "r²SCAN", "starting_structure": "a calculated one from the Alexandria database"}, "values": {"mean_charges_e": {"La": 1.53, "Ni": -0.18, "Au": -1.41, "C": -1.47}, "mean_basin_volumes_Å3": {"La": 21.9, "Ni": 17.2, "Au": 31.0, "C": 13.7}}, "ground_state": {"method": "r²SCAN", "program": "our DFT code", "energy_above_hull_meV_per_atom": 38, "magnetic_order": "none"}, "run_times": {"this_property": ["Our DFT code, r²SCAN single point with Bader charges (5 atoms, 882 k-points): 20 s on 4 vCPUs (Intel Xeon)."]}}